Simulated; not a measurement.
{"formula": "RbAgZrSe2S", "space_group": "P2_1/m", "property": "effective masses", "method": {"name": "r²SCAN+rVV10 without spin–orbit coupling or phonons, as the bare bands' conductivity masses, averaged over each edge's carriers at 300 K", "program": "The DFT code and BoltzTraP2 26.3.1"}, "notes": ["A carrier's mass is the harmonic mean over directions.", "The distance to the next band is the least at one k-point, among the states within 0.1 eV of the edge.", "Coordinates of k are in the reciprocal axes of the conventional cell.", "The remaining notes are on the crystal's structure and ground state.", "r²SCAN+rVV10 puts Cu's and Ag's filled d levels too high, so such a compound's gap is typically 0.6 to 1.1 eV too narrow, and can close."], "caution": "Some of these results are doubtful; see the notes after them.", "structure": {"cell": {"a": 8.442, "b": 3.93, "c": 9.914, "beta": 111.04}, "sites": [["Rb", "2e", 0.2439, 0.25, 0.2256], ["Ag", "2e", 0.4283, 0.25, 0.8937], ["Zr", "2e", 0.8174, 0.25, 0.3487], ["Se", "2e", 0.3931, 0.25, 0.6228], ["Se", "2e", 0.7696, 0.25, 0.069], ["S", "2e", 0.9693, 0.25, 0.6291]], "relaxed_in": "r²SCAN+rVV10", "starting_structure": "a calculated one from the Open Quantum Materials Database"}, "values": {"electron_mass_mₑ": 0.78, "electron_masses_by_direction_mₑ": {"along b": 0.36, "normal to the bc plane": 1.3, "along c": 3.2}, "electron_density_of_states_mass_mₑ": 1.1, "effective_density_of_conduction_states_at_300_K_per_cm3": 2.7e+19, "conduction_bottom_at": "zone-boundary point k = (0, 0, 0.5)", "distance_to_the_next_conduction_band_eV": 0.18, "hole_mass_mₑ": 0.78, "hole_masses_by_direction_mₑ": {"along b": 0.35, "along [101]": 1.1, "at 9° from [10−1]": 17}, "hole_density_of_states_mass_mₑ": 1.4, "effective_density_of_valence_states_at_300_K_per_cm3": 4.1e+19, "valence_top_at": "Γ", "distance_to_the_next_valence_band_eV": 0.53}, "ground_state": {"method": "r²SCAN+rVV10", "program": "dft", "energy_above_hull_meV_per_atom": 0, "magnetic_order": "none"}, "notes_on_the_results": {"notes": ["The gap of these bands, 0.68 eV, is well under HSE06's with spin–orbit coupling, 1.14, so their edges may be other states than the real ones, or have other shapes."], "on_the_method": {"known_error": "These bands' gap is far from HSE06's, which our tests don't cover, and a light band's mass can then be off by a factor of two or more."}}, "run_times": {"this_property": ["r²SCAN+rVV10 single point with band energies, 6 runs (12 atoms, 72 k-points): from 8 s (bands at 55 k-points) to 41 s (bands at 320 k-points) on 16 vCPUs, summing to 2.2 min.", "BoltzTraP2, band interpolation and Boltzmann transport (12 atoms, 3 bands, 654 irreducible k-points): 30 s on 4 vCPUs (AMD EPYC).", "Together these used 38 vCPU-minutes."]}}